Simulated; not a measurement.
{"formula": "Sr2CdAsP", "space_group": "Cmc2_1", "property": "band gap", "method": {"name": "HSE06, without phonons or spin–orbit coupling, but for the values that name the coupling", "program": "dft", "known_error": "In our tests on 150 semiconductors to which it gave 1 to 4 eV, HSE06 missed the measured gap by 0.3 eV on average, and was up to about 1 eV too narrow in ionic ones."}, "values": {"band_gap_eV": 1.39, "gap_type": "direct", "valence_top_at": "Γ", "conduction_bottom_at": "Γ", "least_direct_gap_eV": 1.39, "band_gap_with_spin_orbit_eV": 1.37}, "structure": {"cell": {"a": 4.378, "b": 16.57, "c": 7.619}, "sites": [["Sr", "4a", 0, 0.0375, 0], ["Sr", "4a", 0, 0.2069, 0.3516], ["Cd", "4a", 0, 0.4032, 0.1574], ["As", "4a", 0, 0.4358, 0.7955], ["P", "4a", 0, 0.1741, 0.7447]], "relaxed_in": "r²SCAN+rVV10", "starting_structure": "a calculated one, made by putting other elements into a structure from the Materials Project or the Crystallography Open Database and relaxing it with the learned potential PET-OMat"}, "ground_state": {"method": "r²SCAN+rVV10", "program": "dft", "energy_above_hull_meV_per_atom": 0, "band_gap_eV": 1.08, "magnetic_order": "none"}, "notes_on_the_results": {"notes": ["The gap with spin–orbit coupling is HSE06's, less the 0.02 eV that the coupling takes from the gap in r²SCAN on this structure."]}, "run_times": {"this_property": ["HSE06 single point (10 atoms, 48 k-points): 18 s on 16 vCPUs (AMD EPYC).", "r²SCAN single point, 2 runs (10 atoms): 9 s (40 k-points) and 21 s (160 k-points) on 4 vCPUs (AMD EPYC).", "r²SCAN single point with band energies, 2 runs (10 atoms, 40 k-points): 11 s (bands at 4 k-points) and 21 s (bands at 45 k-points) on 4 vCPUs (AMD EPYC).", "r²SCAN+SOC single point with band energies (10 atoms, 40 k-points, with a search for the band edges over many further k-points): 63 s on 16 vCPUs (AMD EPYC).", "Together these used 26 vCPU-minutes.", "Of these, the runs added for a study of the band edges with spin–orbit coupling (methods run: r²SCAN, r²SCAN+SOC) used 21 vCPU-minutes.", "A calculation may also rest on runs that weren't added for it."]}}